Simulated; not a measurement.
{"formula": "Ag2PbZrF8", "space_group": "Pmmm", "property": "band gap", "method": {"name": "HSE06, without phonons or spin–orbit coupling, but for the values that name the coupling", "program": "dft", "known_error": "In our tests on ten halides of Tl or Pb, HSE06 without spin–orbit coupling missed the measured gap by 0.3 eV on average, either way."}, "notes": ["The change that spin–orbit coupling makes to the gap is from HSE06 made self-consistent with it.", "In our tests on five halides of Tl or Pb, HSE06's gap with the coupling was 0.4 to 1.0 eV narrower than the measured one.", "Coordinates of k are in the reciprocal axes of the conventional cell."], "structure": {"cell": {"a": 3.824, "b": 5.869, "c": 7.931}, "sites": [["Ag", "2q", 0, 0, 0.2468], ["Pb", "1f", 0.5, 0.5, 0], ["Zr", "1h", 0.5, 0.5, 0.5], ["F", "2m", 0, 0.2428, 0], ["F", "2n", 0, 0.3042, 0.5], ["F", "4v", 0.5, 0.2829, 0.2949]], "relaxed_in": "r²SCAN", "starting_structure": "a calculated one from the Alexandria database"}, "values": {"band_gap_eV": 4.86, "gap_type": "indirect", "valence_top_at": "zone-boundary point k = (0.5, 0, 0.5)", "conduction_bottom_at": "Γ", "least_direct_gap_eV": 4.9, "least_direct_gap_at": "Γ", "band_gap_with_spin_orbit_eV": 4.58, "least_direct_gap_with_spin_orbit_eV": 4.76}, "ground_state": {"method": "r²SCAN", "program": "dft", "energy_above_hull_meV_per_atom": 60, "band_gap_eV": 3.32, "band_gap_with_spin_orbit_eV": 3.14, "magnetic_order": "none"}, "run_times": {"this_property": ["HSE06 single point (12 atoms, 32 k-points): 7 s on 16 vCPUs (Intel Xeon).", "HSE06 single point with band energies (12 atoms, 45 k-points, bands at 3 k-points): 16 s on 16 vCPUs (Intel Xeon).", "HSE06+SOC single point with band energies (12 atoms, 45 k-points, bands at 3 k-points): 1.9 min on 16 vCPUs (Intel Xeon).", "Together these used 36 vCPU-minutes."]}}